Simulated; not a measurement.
{"formula": "Pd2Si", "space_group": "I4/mmm", "property": "phonon-limited electrical resistivity", "method": {"name": "Harmonic phonons and their coupling to the electrons by linear response in r²SCAN, without spin–orbit coupling, and then the Boltzmann equation, whose result our own script scales to the converged plasma energy", "program": "dft", "known_error": "In our tests it gave 0.35 to 1.6 times the measured resistivities of 37 compounds, and typically 0.85 times."}, "notes": ["The mesh of phonons stands for a supercell 12 Å wide. The electrons' smearing of 0.4 eV, with which the phonons were calculated, can hide a weak charge-density wave. For the sums over the Fermi surface, the phonons and their coupling were interpolated onto a much denser mesh.", "The resistivity that is given without an axis is the inverse of the conductivity's mean over directions, the mean free path is a mean too, and the plasma energy a root mean square.", "In our tests on 20 superconductors, λ in r²SCAN was typically 1.5 times the value inferred from experiment."], "caution": "Some of these results are doubtful; see the notes after them.", "structure": {"cell": {"a": 3.948, "c": 5.893}, "sites": [["Pd", "4d", 0, 0.5, 0.25], ["Si", "2a", 0, 0, 0]], "relaxed_in": "r²SCAN", "starting_structure": "a calculated one from the Alexandria database"}, "values": {"resistivity_300K_microohm_cm": 6.4, "resistivity_by_axis_300K_microohm_cm": {"a": 7.3, "c": 5.0}, "resistivity_rise_300K_percent_per_K": 0.37, "resistivity_77K_microohm_cm": 1.0, "resistivity_of_8nm_wire_along_best_of_three_axes_300K_microohm_cm": 13, "current_weighted_mean_free_path_300K_nm": 20, "drude_lifetime_300K_fs": 15, "electronic_thermal_conductivity_by_wiedemann_franz_300K_W_per_m_K": 120, "plasma_energy_eV": 7.1, "plasma_energy_by_axis_eV": {"a": 6.2, "c": 8.7}, "root_mean_square_fermi_speed_1e6_m_per_s": 0.96, "states_of_both_spins_at_fermi_level_per_eV_per_atom": 0.32, "electron_phonon_coupling_lambda": 0.27, "transport_electron_phonon_coupling": 0.3, "phonon_energy_below_which_half_of_the_transport_coupling_lies_meV": 13, "phonon_energy_below_which_half_of_the_resistivity_at_77K_lies_meV": 12}, "measured": ["Measured on Pd2Si (P-62m): plasma energy 2.8 eV (Drude fit to optical constants).", "Measured on Pd2Si (P-62m): resistivity 30 μΩ cm.", "Measured on Pd2Si (Fe2P type, P-62m): resistivity 18.9 μΩ cm (single crystal, in the basal plane, 298 K).", "Measured on Pd2Si (P-62m): resistivity 13.73 μΩ cm (single crystal, along c, 293 K).", "Measured on Pd2Si (P-62m): resistivity 30 μΩ cm (single crystal, high-purity bulk).", "Measured on Pd2Si (P-62m): resistivity 18.91 μΩ cm (single crystal, in the basal plane, 293 K).", "Measured on Pd2Si (Fe2P type, P-62m): resistivity 13.7 μΩ cm (single crystal, along c, 298 K)."], "ground_state": {"method": "r²SCAN", "program": "dft", "energy_above_hull_meV_per_atom": 61, "magnetic_order": "none"}, "notes_on_the_results": {"notes": ["The density of states is averaged over much less than 0.1 eV, and a mean over that range differs from it.", "In μΩ cm, the resistivity is 1207 times the transport coupling, λ_tr, over the square of the plasma energy in eV, times 0.95 for how fully 300 K excites the phonons, and times 0.95 for the rest: the current favours the states that scatter least, and the bands change within kT of the Fermi level. The rise with temperature and the value at 77 K are by Ziman's formula, which at 77 K lay 10 to 80% above the full Boltzmann equation in our tests.", "The wire is a square one along c, the best of three directions at right angles, whose walls scatter every electron diffusely. Wires in other directions may differ: in our two tests on cubic metals, they gave up to 7% more in NiAl, and about twice as much in ReO₃.", "The mean free path isn't scaled to the converged plasma energy, and its convergence with the mesh for the Fermi surface wasn't checked. With an eighth of the points on the mesh for the Fermi surface, the resistivity comes out 4% higher, and changes by up to 5% along single directions, and the wire's differs by 8%. The full mesh's density of states is within 3% of the converged one. The phonons' own mesh wasn't refined. The phonons were calculated directly at none of the wavevectors that would double the primitive cell, so an instability there could be missed.", "The remaining notes are on the crystal's structure and ground state.", "The crystal lies 61 meV per atom above another structure of this formula, a measured one (COD 9017376) in space group P-62m."]}, "run_times": {"this_property": ["r²SCAN single point (3 atoms, 200 k-points): 4 s on 4 vCPUs (AMD EPYC).", "r²SCAN relaxation, 2 runs (3 atoms): 5 s (800 k-points, 2 steps) and 19 s (17×17×17 k-mesh, 4 steps) on 4 vCPUs.", "r²SCAN DFPT electron–phonon coupling with its ground state, Boltzmann resistivity and Eliashberg equations (3 atoms, 9×9×9 k-mesh, 3×3×3 q-mesh, 24×24×24 fine k- and q-mesh): 13 min on 16 vCPUs (AMD EPYC).", "Together these used 3.5 vCPU-hours."]}}